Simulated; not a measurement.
{"formula": "LaZn2InAl", "space_group": "I-4m2", "property": "surface energy and work function", "of": {"face": "(0 0 1)", "terminations": ["La, with Zn at 1.22 Å beneath it as cut", "Zn, with InAl at 1.60 Å beneath it as cut"]}, "method": {"name": "r²SCAN on a slab", "program": "dft", "known_error": "In our r²SCAN tests, work functions were 0.2 eV too low on average and up to 0.7 (37 faces of 16 crystals), and five elements' mean surface energies within 21% of measurement; compounds' are untested."}, "notes": ["The surface stress is rough: in our test on one face of a metal, it went from 0.8 to 1.9 N/m with the mesh and the thickness.", "The cut breaks 21.3 La–Zn (3.30 Å), 10.6 La–Al (3.55 Å), 10.6 La–In (3.55 Å) and 5.3 Zn–Zn (2.43 Å) bonds per nm², for the two new faces together.", "The slab's two sides differ, so its energy and stress are their means, and any pair of numbers is in the order of the terminations.", "The slab is bare and stoichiometric. A learned potential (PET-OMat) chose its cut and starting positions, from which r²SCAN relaxed it, with its middle held. A reconstruction may have been missed, and no other thickness was tried."], "structure": {"cell": {"a": 4.336, "c": 11.247}, "sites": [["La", "2a", 0, 0, 0], ["Zn", "4e", 0, 0, 0.3919], ["In", "2c", 0, 0.5, 0.25], ["Al", "2d", 0, 0.5, 0.75]], "relaxed_in": "r²SCAN", "starting_structure": "a calculated one from the Open Quantum Materials Database", "slab": {"atoms": 15, "thickness_A": 16.9, "surface_cell": {"a": 4.34, "b": 4.34, "gamma": 90.0}}}, "values": {"mean_surface_energy_J_per_m2": 1.4, "work_function_eV": [2.36, 3.92], "mean_tensile_surface_stress_averaged_over_directions_N_per_m": 0.0, "outer_atoms_move_out_from_slab_middle_A": [{"La": -0.31}, {"Zn": -0.15}]}, "ground_state": {"method": "r²SCAN", "program": "dft", "energy_above_hull_meV_per_atom": 16, "magnetic_order": "none"}, "notes_on_the_results": {"notes": ["Another cut of this face gives 1.49 J/m², as the mean of its two sides.", "Another cut of this face gives 1.55 J/m²."]}, "run_times": {"this_property": ["The learned potential PET-OMat, first guess at the structure, which DFT may not use (5 atoms): 9 s on 4 vCPUs (Intel Xeon).", "The learned potential PET-OMat, screening and relaxations of candidate slabs, 3 runs (at most 112 atoms): from 32 s (1 face) to 2.5 min (12 faces) on 16 vCPUs, summing to 3.8 min.", "r²SCAN relaxation in a fixed cell, 6 runs (cell with vacuum): from 42 s (15 atoms, 81 k-points, 4 steps) to 3.5 min (40 atoms, 27 k-points, 5 steps) on 16 vCPUs (Intel Xeon), summing to 9.6 min.", "r²SCAN single point, 8 runs: from 35 s (15 atoms, 169 k-points, cell with vacuum) to 3.1 min (40 atoms, 65 k-points, cell with vacuum) on 16 vCPUs (Intel Xeon), summing to 11 min.", "r²SCAN single point, 3 runs (5 atoms): from 60 s (2,028 k-points) to 1.9 min (2,025 k-points) on 4 vCPUs (Intel Xeon), summing to 4.3 min.", "Together these used 6.7 vCPU-hours.", "These runs were for 6 cuts of its faces together."]}}